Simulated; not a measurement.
{"formula": "MgInAlF6", "space_group": "P312", "property": "Seebeck coefficient against doping and temperature", "of": {"carriers": "holes"}, "method": {"name": "Boltzmann equation at a constant relaxation time, on HSE06's bands with spin–orbit coupling, as our own script fitted them to its levels and r²SCAN's", "program": "The DFT code and BoltzTraP2 26.3.1", "known_error": "In our only tests with gaps over 1 eV in r²SCAN, on three oxides and TiCoSb, whose gaps reach 2.2 eV, it fell short of all 14 measured coefficients, typically by a third."}, "notes": ["BoltzTraP2 interpolated the bands from 217 k-points that symmetry leaves distinct, and misses further points near the edges by about 1 meV.", "Each mass is that of one parabolic band with as many holes and the same conductivity or Seebeck coefficient.", "The values without an axis are for grains of all orientations side by side.", "While one sign of carrier conducts, the coefficient depends on how the relaxation time changes with energy, and not on its length. The second set of values has scattering in proportion to the density of states, which in doped crystals missed measurements by more, nearly always falling short, and sometimes had the wrong sign.", "Doping only moves the Fermi level in the static crystal's bands, which is crude at 10²¹ per cm³. Phonon drag and polarons are left out, and whether the crystal can be so doped or so heated isn't calculated.", "The remaining notes are on the crystal's structure and ground state.", "The gap of a halide in r²SCAN is typically 25 to 35% too narrow, by our tests."], "caution": "Some of these results are doubtful; see the notes after them.", "structure": {"cell": {"a": 5.108, "c": 6.015}, "sites": [["Mg", "1a", 0, 0, 0], ["In", "1d", "1/3", "2/3", 0.5], ["Al", "1e", "2/3", "1/3", 0], ["F", "6l", 0.3584, 0.0568, 0.8297]], "relaxed_in": "r²SCAN", "starting_structure": "a calculated one from the Alexandria database"}, "values": {"net_doping_per_cm3": [1e+18, 1e+19, 1e+20, 1e+21], "seebeck_coefficient_microvolt_per_K": {"300 K": [619, 422, 231, 85], "600 K": [721, 523, 327, 150], "900 K": [773, 574, 377, 187]}, "seebeck_coefficient_with_scattering_by_density_of_states_microvolt_per_K": {"300 K": [556, 358, 171, 26], "600 K": [650, 452, 256, 83], "900 K": [717, 519, 322, 143]}, "seebeck_coefficient_by_axis_microvolt_per_K": {"a": {"300 K": [622, 424, 233, 88], "600 K": [723, 525, 329, 151], "900 K": [773, 575, 377, 187]}, "c": {"300 K": [616, 419, 228, 80], "600 K": [717, 519, 324, 148], "900 K": [772, 574, 376, 187]}}, "conductivity_over_relaxation_time_1e18_per_ohm_m_s": {"300 K": [0.016, 0.16, 1.5, 12], "600 K": [0.012, 0.12, 1.2, 9.8], "900 K": [0.009, 0.09, 0.89, 7.9]}, "conductivity_over_relaxation_time_by_axis_1e18_per_ohm_m_s": {"a": {"300 K": [0.014, 0.14, 1.3, 11], "600 K": [0.011, 0.11, 1.0, 8.9], "900 K": [0.0081, 0.081, 0.8, 7.1]}, "c": {"300 K": [0.02, 0.2, 1.9, 15], "600 K": [0.015, 0.15, 1.4, 12], "900 K": [0.011, 0.11, 1.1, 9.4]}}, "fermi_level_below_the_valence_band_top_eV": {"300 K": [-0.12, -0.06, 0.0, 0.11], "600 K": [-0.31, -0.19, -0.07, 0.08], "900 K": [-0.53, -0.35, -0.17, 0.03]}, "conductivity_mass_in_electron_masses": {"300 K": [1.8, 1.8, 1.9, 2.3], "600 K": [2.4, 2.4, 2.4, 2.9], "900 K": [3.1, 3.1, 3.2, 3.6]}, "seebeck_mass_in_electron_masses": {"300 K": [2.7, 2.7, 2.7, 3.0], "600 K": [2.9, 2.9, 2.9, 3.0], "900 K": [2.9, 2.9, 2.9, 2.9]}, "highest_power_factor_over_relaxation_time_1e10_W_per_m_K2_s": {"300 K": 9.9, "600 K": 22, "900 K": 27}, "doping_at_that_power_factor_per_cm3": {"300 K": 4e+20, "600 K": 8e+20, "900 K": 1e+21}, "seebeck_coefficient_at_that_power_factor_microvolt_per_K": {"300 K": 138, "600 K": 163, "900 K": 187}, "gap_of_these_bands_eV": 4.93}, "ground_state": {"method": "r²SCAN", "program": "dft", "energy_above_hull_meV_per_atom": 49, "magnetic_order": "none"}, "notes_on_the_results": {"notes": ["The bands are r²SCAN's, corrected by a fit to HSE06's own levels at 48 k-points. Near the edges the fit misses a point that is left out of it by about 1 meV, on average.", "The bands have a gap of 4.93 eV, against a gap of 4.20 eV in r²SCAN with spin–orbit coupling.", "Within 0.3 eV of their top, the valence bands have maxima at a point near k = (0.33, 0.33, 0.18) (2 valleys). Here k is in the reciprocal axes of the conventional cell. Valleys with a barrier of under 15 meV between them count as one.", "The highest power factor is sought among the dopings of 10¹⁷ to 10²¹ per cm³ that give the coefficient the carriers' own sign, and leave the Fermi level within 0.5 eV of the gap. At 900 K it is still rising at one of those limits."]}, "run_times": {"this_property": ["r²SCAN+SOC single point with band energies, 3 runs (9 atoms, 81 k-points): from 10 s (bands at 40 k-points) to 51 s (bands at 178 k-points) on 16 vCPUs (Intel Xeon), summing to 72 s.", "r²SCAN+SOC single point with band energies (9 atoms, 81 k-points, bands at 9 k-points): 23 s on 4 vCPUs (Intel Xeon).", "Gaussian-process model of a hybrid's correction to the bands, 3 runs: 1 s each on 4 vCPUs (AMD EPYC), summing to 3 s.", "HSE06+SOC single point with band energies, 2 runs (9 atoms, 48 k-points, light settings): 68 s (bands at 22 k-points) and 2.1 min (bands at 17 k-points) on 16 vCPUs (AMD EPYC).", "BoltzTraP2, band interpolation and Boltzmann transport (9 atoms, 6 bands, 217 irreducible k-points): 6 s on 4 vCPUs (AMD EPYC).", "BoltzTraP2, band interpolation and search for valleys (9 atoms, 6 bands, 217 irreducible k-points): 3 s on 4 vCPUs (AMD EPYC).", "Together these used 73 vCPU-minutes."]}}